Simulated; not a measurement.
{"formula": "PtCrTiO6", "space_group": "P4_2nm", "property": "plasma frequency and Fermi velocity", "method": {"name": "r²SCAN", "program": "The DFT code and BoltzTraP2 26.3.1", "known_error": "In our tests on 28 metals, its plasma frequencies missed the measured ones by 13% in the median and were mostly too high, most of all in the magnets Fe and FeSn, at 1.7 and 2.6 times the measured."}, "notes": ["BoltzTraP2 interpolated the bands from 1800 irreducible k-points. The sums over the Fermi surface are at 300 K, without spin–orbit coupling. The plasma frequency is Drude's, unscreened. All electrons are taken to have one mean free path λ, which isn't calculated. Correlations that make electrons heavier are left out.", "These are the figures of the magnetic order that is given, and can change much with that order.", "The remaining notes are on the crystal's structure and ground state.", "Without a U, r²SCAN can turn an insulating oxide or halide with moments into a metal.", "r²SCAN can give a metal moments that are too large, or that the real one lacks, and can choose the wrong order."], "caution": "Some of these results are doubtful; see the notes after them.", "values": {"plasma_frequency_eV": 0.22, "rms_fermi_velocity_1e5_m_per_s": 1.13, "resistivity_times_mean_free_path_1e-16_ohm_m2": null, "lowest_plasma_frequency_eV": 0.16, "highest_plasma_frequency_eV": 0.24, "resistivity_times_mean_free_path_along_best_axis_1e-16_ohm_m2": null, "resistivity_times_mean_free_path_along_worst_axis_1e-16_ohm_m2": null, "spin_polarisation_of_current_percent": 100}, "structure": {"cell": {"a": 4.529, "c": 8.999}, "sites": [["Pt", "2a", 0, 0, 0], ["Cr", "2a", 0, 0, 0.3352], ["Ti", "2a", 0, 0, 0.6659], ["O", "4c", 0.1938, 0.1938, 0.1733], ["O", "4c", 0.1913, 0.1913, 0.5008], ["O", "4c", 0.2032, 0.2032, 0.8295]], "relaxed_in": "r²SCAN", "starting_structure": "a calculated one from the Alexandria database"}, "ground_state": {"method": "r²SCAN", "program": "dft", "energy_above_hull_meV_per_atom": 25, "magnetic_order": "ferromagnetic"}, "notes_on_the_results": {"notes": ["The plasma frequency is 0.24 eV in the ab plane and 0.16 along c, with a root mean square of 0.22.", "The resistivity times λ is 1200 × 10⁻¹⁶ Ω m² in the ab plane and 2000 along c, with a harmonic mean of 1300. A product of over 999 isn't given as a value, since it is only rough, and the k-mesh's noise can make it far too low.", "The mean plasma frequency is 0.22 eV for the majority spin and 0.00 eV for the minority spin, which add in squares. In these sums the two spins have 0.01 and 0.00 states per eV and atom. With one relaxation time, the current's spin polarisation is 100%, in favour of the majority spin.", "A plasma frequency under 0.2 eV may be mostly the k-mesh's noise.", "In this method it has few carriers, whose number rests on a slight overlap of the bands, so these figures are only rough."]}, "run_times": {"this_property": ["r²SCAN single point with band energies, 13 runs (18 atoms, 512 k-points, spin-polarised): from 28 s (bands at 50 k-points) to 98 s (bands at 320 k-points) on 16 vCPUs (AMD EPYC), summing to 14 min.", "BoltzTraP2, band interpolation and Boltzmann transport, 5 runs (18 atoms, 6 bands): from 3 s (50 irreducible k-points) to 22 s (1,800 irreducible k-points) on 4 vCPUs (AMD EPYC), summing to 37 s.", "Together these used 3.8 vCPU-hours."]}}